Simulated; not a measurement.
{"formula": "CoNi2GeH", "space_group": "P4/mmm", "property": "magnetic ground state among collinear orders", "method": {"name": "r²SCAN", "program": "dft", "known_error": "On metals of V to Ni other than oxides and halides in our tests, it told rightly whether a magnet has a net moment or is an antiferromagnet in 82 of 96, made strong magnets' net moments 14% too large on average, and gave moments to 13 of 22 that have no magnetic order. Its competing phases and elements may have used any of our builds. Put on one zero, their energies agreed within 0.13 meV per atom in nine of ten, but about one magnetic run in fifty ended in another state."}, "notes": ["The moments are spins alone, and a site's is that within a sphere whose radius is about 0.4 of its atom's shortest bond.", "Plain r²SCAN's moments in the antiferromagnetic metals that we tested were about right where the measured ones are large, but 1 to 2 μB too high where those are about 2 μB or less. Plain r²SCAN also gives moments, small or large, to many metals that have no magnetic order.", "r²SCAN puts the magnetic metals Cr, Fe and Co too low in energy beside many of their compounds, so this crystal's energy above the hull may be too high."], "caution": "Some of these results are doubtful; see the notes after them.", "values": {"magnetic_order": "antiferromagnetic", "kind_of_order_is_decided_in_this_method": true, "net_moment_μB_per_formula_unit": 0.0, "site_moments_μB": {"Co": [1.11, -1.11]}, "list_of_orders": [{"order": "the ground state's order (spins opposed in all of the Co–Co pairs at 3.56 Å and all at 3.62 Å)", "energy_meV_per_magnetic_atom": -50}, {"order": "spins opposed in half of the Co–Co pairs at 3.56 Å and all at 3.62 Å (0.7 μB on Co)", "energy_meV_per_magnetic_atom": -7.8}, {"order": "spins opposed in half of the Co–Co pairs at 3.56 Å and none at 3.62 Å (0.5 μB on Co)", "energy_meV_per_magnetic_atom": -4.2}, {"order": "parallel spins (0.2 μB on Co)", "energy_meV_per_magnetic_atom": 0}]}, "structure": {"cell": {"a": 3.555, "c": 3.66}, "sites": [["Co", "1a", 0, 0, 0], ["Ni", "2e", 0, 0.5, 0.5], ["Ge", "1c", 0.5, 0.5, 0], ["H", "1b", 0, 0, 0.5]], "relaxed_in": "r²SCAN", "starting_structure": "a calculated one from the Open Quantum Materials Database"}, "ground_state": {"method": "r²SCAN", "program": "dft", "energy_above_hull_meV_per_atom": 39}, "notes_on_the_results": {"notes": ["By their coarse meshes of k-points, the list's energies can be several meV off.", "Spins are opposed in all of the Co–Co pairs at 3.56 Å and in all at 3.66 Å. The spins form alternating (111) layers, 2.1 Å apart.", "This is the lowest state found from eight collinear starts. The list's distances and energies, per Co, are from rougher runs with fewer k-points, on the structure relaxed from parallel spins. With the two compared states relaxed and with the full k-points, this state lies 58 meV per Co below parallel spins. The list leaves out the state without moments, which lies at +2.0."]}}